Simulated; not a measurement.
{"defect": "a vacancy of O", "place": "3.3 Å into the amorphous SiO₂ from interface 1, Si(111) under SiO₂", "stack": "SiO₂ on Si(111)", "series": ["the O vacancy in a stack of SiO₂ on Si(111), by its depth at interface 1, Si(111) under SiO₂"], "model": "The clean cell has 273 atoms and is 11.5 × 13.3 Å in the plane. It repeats 18 Å of Si and 12 Å of amorphous SiO₂, with no vacuum. In the plane the Si has r²SCAN's lattice constant (a = 5.444 Å). The film is one small, fully bonded network of about 2.3 g/cm³, which stands in for the glass. The channel's atoms with one, two and three bonds to O number 10, 1 and 0 at interface 1, and 10, 0 and 0 at interface 2. The cell is one of 48 networks that were annealed by switching bonds under a model of springs, with six H atoms on chosen sorts of site. The learned potential PET-MAD relaxed the lowest, and r²SCAN chose among eight for a low energy, a clean gap, a small field in the channel and a usual density. The cell was aged until 47 anneals and pushes with PET-MAD proposed nothing that r²SCAN put 0.01 eV lower. r²SCAN then relaxed its atoms and its period. A real interface has many local structures, and this is only one.", "method": "Plane-wave PAW DFT in our DFT code, with waves that fade out about a cutoff of 510 eV and end at 561, the one k-point (¼, ¼, ¼) and 0.01 eV of Gaussian smearing. The meta-GGA r²SCAN and the screened hybrid HSE06 each relaxed all the atoms, at a fixed lattice. The learned potential PET-MAD, which knows no charge, relaxed 48 starts near this site and proposed 10 forms. Rough neutral single points, and then the relaxed states' orbitals, suggested which charges could be stable with the Fermi level between about -1.6 and 2.7 eV on HSE06's scale below. No charge past ±4 was tried, nor past ±2 in a cell that differs from the clean one only by an O atom or an added H. r²SCAN relaxed the likeliest forms, and some that were built by rule, with the charge +2 or 0. In each charge that it held, it also relaxed any new form among the lowest two that another learned potential found from those forms and 32 or more distortions. That search had two rounds, whose starts and forms are counted together, repeats included. The second had more and other distortions, and handed up to twice as many forms to r²SCAN. HSE06 relaxed the lowest of them and further starts, with the charge 0. Each charge's lowest state was then solved again, in every functional, with a free spin and a search for lower electronic states. A charge counts only if it stays at the defect. Its periodic images are removed by this study's own solution of Komsa and Pasquarello's model, with a Gaussian charge and a fitted dipole between layers of calculated permittivity, lined up at the far atoms. As a check, HSE06 relaxed each state again in a cell of twice the area, without that search. A layer's band edges are calculated apart, in the same functional on a k-mesh, and lined up by the potential at its inner atoms. They are the bulk material's, and lack a thin layer's confinement, though a monolayer's are those of the lone sheet. A crystal's have r²SCAN's shift from spin–orbit coupling, which nothing else has, and a glass's lie in the tails of its bands. No energy has vibrations or temperature.", "known_errors": "Against 10 measured levels of dangling bonds at Si and SiC under SiO₂, HSE06 was 0.58 eV off on average (28% of the gap). That failed our check, as it did no better between like cases than predicting no change. On Si its +1/0 levels were on average 0.31 eV too low (28%), and its 0/−1 levels 0.13 eV too high (12%). On SiC those of a C adatom over a second-layer C, which may not be the measured centre, were 2.01 eV too high (62%). Against 46 measured levels of main-group defects in bulk crystals, placed in the middle of such stacks' channels, HSE06 gave a value for 43, and was 0.13 eV off on average (7% of the gap). That missed our marks, but beat predicting no change between like cases. Against 24 measured levels of transition metals placed likewise, HSE06 was 0.18 eV off on average (13% of the gap). That passed our check. Against 9 measured levels in insulators, which are less surely assigned, HSE06 gave a value for 7, and was 0.54 eV off on average (8% of the insulator's calculated gap), mostly too low. That missed our marks, but beat predicting no change between like cases. Against 36 measured valence offsets at insulators, HSE06 was 0.73 eV off on average (36% of their size), mostly too low. That missed our marks, but beat predicting no change between like cases. HSE06's isotropic hyperfine couplings were a median of 22% from 9 measured ones. That missed our marks, but beat predicting no change between like cases. This stack's HSE06 barrier for holes from Si into amorphous SiO₂, as a mean over its interfaces, is 0.90 eV (20%) under the median of 4 laboratories' measurements. This stack's HSE06 barrier for electrons from the valence edge of Si into amorphous SiO₂, as a mean over its interfaces, is 0.34 eV (8%) under the median of 2 laboratories' measurements. A 4×4 k-mesh moved r²SCAN's formation energies of seven defects by up to 0.03 eV (about 1%) in a stack on Si that is 12 Å wide, and a Si vacancy's by 0.18 eV (about 5%) in one of 11 Å. The search for forms had one round unless the method says two, and it can miss a lower one, above all in a glass. After one round, a harder search put some charge over 0.1 eV lower in r²SCAN in 18 of 70 random defects, by 0.55 eV on average (19% of those formation energies) and up to 1.3. After two, a third round did so in 8 of 50 others, by 0.47 eV on average (23% of those formation energies) and up to 1.0. A state with fewer than two unpaired electrons had our DFT code's light search for lower electronic states, and its standard one lowered none of 180 such states. In 139 defects, VASP's r²SCAN levels on the same structures differed by 0.02 eV on average (0.8% of the first layer's HSE06 gap).", "notes": ["Other charges were tried only in r²SCAN, which gave none that HSE06 took up. This cell can't show a shallow level.", "The defect may have further levels in its own layer's wider gap, since a charge whose orbital lies in the bands of Si can't be kept on it here."], "conventions": "Edges, levels and orbitals count from each functional's own valence edge of Si, where that layer comes nearest to the defect. A formation energy has the Fermi level there, and exchanges atoms with O₂ molecules. Atoms keep their numbers in the clean stack. The near atoms' places count from the defect's centre, with z across the layers. Each is at its periodic image nearest that, so a bond may cross the cell's edge. An IAO charge is an atom's charge in our DFT code's intrinsic atomic orbitals.", "the_site_in_the_clean_stack_in_HSE06": {"atoms": [{"atom": "O225", "bonds_angstrom": ["Si 1.585", "Si 1.585"], "bond_angles_degrees": [163.9], "iao_charge": -0.93}], "distances_between_its_neighbours_angstrom": [3.14]}, "band_edges_eV": {"HSE06": {"Si": {"valence": 0.0, "conduction": 1.13}, "amorphous SiO₂": {"valence": -3.54, "conduction": 3.93}}, "HISS": {"Si": {"valence": 0.0, "conduction": 1.41}, "amorphous SiO₂": {"valence": -4.04, "conduction": 4.51}}, "TASK": {"Si": {"valence": 0.0, "conduction": 1.0}, "amorphous SiO₂": {"valence": -3.3, "conduction": 5.19}}, "r²SCAN": {"Si": {"valence": 0.0, "conduction": 0.76}, "amorphous SiO₂": {"valence": -2.97, "conduction": 3.4}}, "G₀W₀ from HSE06, in the bulk crystal, on HSE06's scale, with no like correction to the defect's levels": {"known_error": "G₀W₀'s edges aren't shown to be better than the hybrids'. It has no vertex terms or vibrations, its gap of Si is 1.41 eV, or 26% over the 1.12 measured at room temperature, and a start from r²SCAN made seven crystals' gaps 6 to 15% narrower.", "Si": {"valence": -0.55, "conduction": 0.86}}}, "lowest held charges as the Fermi level rises through the gap of Si": {"HSE06": ["0"], "HISS": ["0"], "TASK": ["0"], "r²SCAN": ["0"]}, "charge_states": [{"charge": "0", "formation_energy_eV": {"HSE06": 4.9, "HISS": 5.31, "r²SCAN": 5.06}, "in_HSE06": {"net_spin_moment_mu_B": 0, "atoms": [{"atom": "Si175", "bonds_angstrom": {"O213": 1.615, "O192": 1.617, "O247": 1.623, "Si159": 2.379}, "bond_angles_degrees": [106.7, 107.5, 108.1, 110.1, 111.3, 113.0], "iao_charge": 1.4, "iao_charge_in_the_clean_stack": 1.84}, {"atom": "Si159", "bonds_angstrom": {"O214": 1.609, "O201": 1.623, "O267": 1.626, "Si175": 2.379}, "bond_angles_degrees": [102.9, 107.2, 110.1, 110.1, 112.1, 114.1], "iao_charge": 1.4, "iao_charge_in_the_clean_stack": 1.86}], "distances_across_the_defect_angstrom": {"Si175–Si159": 2.38}, "new_bonds_angstrom": {"Si159–Si175": 2.38}, "largest_move_of_a_host_atom_angstrom": {"within 5 Å": 0.56, "beyond": 0.32}, "localised_orbitals": [{"eV": -3.09, "spin": "both", "filling": 1.0, "share_on_the_near_atoms": 0.5, "largest_shares": {"Si159": 0.12, "Si175": 0.12, "O214": 0.06, "O213": 0.06}}], "included_correction_for_periodic_images_eV": 0.0, "near_atoms_angstrom": {"Si175": [0.54, -0.33, -1.0], "Si159": [-1.02, 0.41, 0.63], "O213": [2.01, 0.26, -0.67], "O247": [0.65, -1.95, -1.02], "O214": [-1.35, -0.73, 1.72], "O267": [-0.49, 1.64, 1.55], "O192": [0.15, 0.13, -2.5], "O201": [-2.42, 0.81, -0.08], "Si161": [3.35, 0.54, 0.16], "Si173": [-1.09, -2.14, 2.41], "O255": [-0.95, -3.17, 1.2], "O230": [2.98, 1.44, 1.46], "Si155": [1.61, -3.25, -0.97], "Si167": [-1.07, 2.77, 2.55], "O231": [0.19, -2.03, 3.41], "Si166": [-3.99, 0.98, 0.24], "O248": [2.79, -3.04, 0.09]}}, "change of HSE06's formation energy in a cell of twice the area, eV": 0.03}], "to_add_to_HSE06's_formation_energies_eV": {"with O from amorphous SiO₂ that is in equilibrium with the element Si": -4.29}, "charges_tried_and_not_held": {"r²SCAN": {"+2": "a hole lay in the stack's own filled states, wholly or in part"}}, "agreement_of_the_functionals": {"formation_energies_of_one_sign": "1 of 1"}, "run_times": ["r²SCAN relaxation in our DFT code, 5 runs (272 to 273 atoms): 68 to 303 s each on 16 vCPUs (AMD EPYC, Intel Xeon).", "search of the defect's forms with the learned potential PET-MAD, 2 runs (272 atoms): 386 to 530 s each on 16 vCPUs (AMD EPYC).", "r²SCAN single point with a search for lower states in our DFT code, 2 runs (272 to 273 atoms): 159 to 193 s each on 16 vCPUs (AMD EPYC, Intel Xeon).", "r²SCAN rough single points on the proposed forms in our DFT code, 3 runs (272 atoms): 72 to 124 s each on 16 vCPUs (AMD EPYC, Intel Xeon).", "relaxations with a learned potential, and not DFT, 2 runs (272 atoms): 6 to 9 s each on one shared H100.", "HSE06 relaxation in our DFT code, 2 runs (272 to 273 atoms): 340 to 383 s each on 16 vCPUs (AMD EPYC).", "HSE06 single point with a search for lower states in our DFT code (273 atoms): 35 s on one H200.", "HSE06 single point with a search for lower states in our DFT code (272 atoms): 1,223 s on 32 vCPUs (Intel Xeon).", "HISS single point with a search for lower states in our DFT code (272 atoms): 633 s on 32 vCPUs (AMD EPYC).", "HISS single point with a search for lower states in our DFT code (273 atoms): 85 s on one H200.", "TASK single point with a search for lower states in our DFT code, 2 runs (272 to 273 atoms): 125 to 294 s each on 16 vCPUs (AMD EPYC, AMD EPYC 9755).", "HSE06 relaxation in our DFT code (546 atoms): 43 s on one H200.", "HSE06 relaxation in our DFT code (545 atoms): 40 s on one H100."]}